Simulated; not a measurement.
{"formula": "CaSmCuO3Cl", "space_group": "P4/nmm", "property": "lattice thermal conductivity", "of": {"temperature_K": 300}, "method": {"name": "the phonons' Boltzmann equation with three-phonon, four-phonon and isotope scattering but none by spins, and wave-like tunnelling between branches, on forces from r²SCAN", "program": "Our DFT code, phono3py 4.13 and FourPhonon 1.3, with our own scripts for the force constants", "known_error": "In our test of r²SCAN near 300 K on 7 crystals with such strongly damped phonons, it was typically a factor of 1.4 from the measured value, and mostly too low. None of those was a metal or a magnet, or held hydrogen."}, "notes": ["The crystal is taken as perfectly ordered, and any mixing of its elements on one kind of site, as in a solid solution, would usually lower the conductivity, and greatly if their masses differ widely.", "The conductivity is a mean over directions, for the perfect lattice as it is at 0 K, whether or not that survives to this temperature.", "The force constants were fitted to the forces in 38 randomly displaced supercells, with Born charges found by perturbation theory in our DFT code with PBEsol+U, on the crystal as relaxed in that, with a U of 7 eV on Cu.", "The strongest bonds set the cubic forces' share, which says little of a loosely held atom.", "The carriers' medians are weighted by the heat that each mode carries, and that of the free path needn't be the product of the other two. These medians follow whichever modes still carry the heat, so more scattering can raise them.", "The carriers' speed along a direction is only its part that way, and the figures that name no direction are of the mean.", "Branches are counted from the lowest at each wavevector.", "The phonons' mesh has 507 wavevectors, and a listed mode's share of the heat is that of all its equivalent wavevectors together. The modes nearest Γ also stand for the longer waves that the mesh misses, so their shares, and those of the lowest frequencies, depend on the mesh.", "Tunnelling between branches is in the conductivity, and is left out of the shares of the heat and of the medians.", "The 4f levels of Sm, which scatter phonons and hold heat in a real crystal, are left out.", "The heat capacity and the diffusivity too are the vibrations' alone.", "Wavevectors q are in the reciprocal axes of the conventional cell.", "Our tests of these vibrations against measurement had no crystal with a partly filled 4f shell in the core.", "The remaining notes are on the crystal's structure and ground state.", "Sm is calculated as trivalent, with its 4f electrons held in the core, so their moment and levels are left out. Its PAW file is pslibrary's, regenerated with an added f projector that was set by agreement with VASP.", "Sm's empty 4f level may really lie below the conduction band, and narrow the gap.", "r²SCAN can choose the wrong magnetic order, or give one to a crystal that really has none."], "caution": "Some of these results are doubtful; see the notes after them.", "structure": {"origin_choice": 2, "cell": {"a": 3.884, "c": 13.522}, "sites": [["Ca", "2c", 0.25, 0.25, 0.3367], ["Sm", "2c", 0.25, 0.25, 0.0894], ["Cu", "2c", 0.25, 0.25, 0.7778], ["O", "2a", 0.75, 0.25, 0], ["O", "4f", 0.75, 0.25, 0.2244], ["Cl", "2c", 0.25, 0.25, 0.5764]], "relaxed_in": "r²SCAN", "starting_structure": "a calculated one from the Materials Project"}, "values": {"conductivity_W_per_m_K": 3.2, "conductivity_by_axis_W_per_m_K": {"a": 4.4, "b": 4.4, "c": 0.79}, "isotopically_pure_conductivity_W_per_m_K": 3.2, "conductivity_in_100_nm_grains_W_per_m_K": 2.8, "conductivity_by_axis_within_one_100_nm_grain_W_per_m_K": {"a": 3.8, "b": 3.8, "c": 0.72}, "frequency_below_which_heat_is_carried_in_100_nm_grains_cm-1": {"50%": 118, "90%": 474}, "percent_of_heat_by_the_lowest_three_branches_in_100_nm_grains": 34, "lattice_thermal_diffusivity_mm2_per_s": 1.3, "isochoric_heat_capacity_MJ_per_m3_K": 2.43, "heat_carriers": {"median_free_path_nm": 4.1, "median_speed_km_per_s": 2.7, "median_lifetime_ps": 2.1, "percent_of_heat_capacity_that_carries_half_the_heat": 5.0}, "heat_carriers_along_the_best_direction": {"median_speed_km_per_s": 2.5, "median_lifetime_ps": 2.0, "percent_of_heat_capacity_that_carries_half_the_heat": 3.1}, "heat_carriers_along_the_worst_direction": {"median_speed_km_per_s": 1.1, "median_lifetime_ps": 2.9, "percent_of_heat_capacity_that_carries_half_the_heat": 0.58}, "frequency_below_which_heat_is_carried_cm-1": {"50%": 99, "90%": 461}, "percent_of_heat_by_frequency_cm-1": {"0 to 100": 50, "100 to 200": 21, "200 to 300": 8, "300 to 400": 4, "400 to 500": 11, "500 to 600": 6}, "percent_of_heat_by_branch": {"1": 8, "2": 19, "3": 15, "4": 6, "5": 3, "6": 3, "7 to 42": 45}, "modes_that_carry_the_most_heat": [{"branch": 2, "at": "q = (1/13, 0, 0)", "equivalent_wavevectors": 4, "frequency_cm-1": 27, "speed_km_per_s": 4.0, "lifetime_ps": 43, "percent_of_heat": 6.4}, {"branch": 3, "at": "q = (1/13, 0, 0)", "equivalent_wavevectors": 4, "frequency_cm-1": 41, "speed_km_per_s": 5.6, "lifetime_ps": 17, "percent_of_heat": 4.9}, {"branch": 2, "at": "q = (1/13, 0, 1/3)", "equivalent_wavevectors": 8, "frequency_cm-1": 33, "speed_km_per_s": 3.3, "lifetime_ps": 14, "percent_of_heat": 3.0}, {"branch": 3, "at": "q = (1/13, 0, 1/3)", "equivalent_wavevectors": 8, "frequency_cm-1": 44, "speed_km_per_s": 4.1, "lifetime_ps": 9.1, "percent_of_heat": 3.0}, {"branch": 4, "at": "q = (1/13, 1/13, 1/3)", "equivalent_wavevectors": 8, "frequency_cm-1": 59, "speed_km_per_s": 3.8, "lifetime_ps": 7.2, "percent_of_heat": 1.7}, {"branch": 3, "at": "q = (1/13, 1/13, 0)", "equivalent_wavevectors": 4, "frequency_cm-1": 60, "speed_km_per_s": 4.8, "lifetime_ps": 8.4, "percent_of_heat": 1.6}, {"branch": 1, "at": "q = (1/13, 0, 0)", "equivalent_wavevectors": 4, "frequency_cm-1": 16, "speed_km_per_s": 2.6, "lifetime_ps": 25, "percent_of_heat": 1.5}, {"branch": 2, "at": "q = (1/13, 1/13, 0)", "equivalent_wavevectors": 4, "frequency_cm-1": 29, "speed_km_per_s": 3.0, "lifetime_ps": 16, "percent_of_heat": 1.2}], "heat_capacity_weighted_anharmonic_linewidth_percent_of_frequency": 4.2, "cubic_forces_at_classical_thermal_displacements_percent_of_harmonic": 17, "four_phonon_percent_of_heat_carrying_phonons_scattering": 10, "tunnelling_percent_of_conductivity": 12}, "ground_state": {"method": "r²SCAN", "program": "our DFT code", "energy_above_hull_meV_per_atom": 0, "magnetic_order_without_4f_moments": "antiferromagnetic"}, "notes_on_the_results": {"notes": ["The forces are those of the antiferromagnetic state that was calculated, at 0 K. Its spins then have less symmetry than the crystal, so the fit averages the force constants over their domains, and misses the harmonic forces by 1.3%. Heat that the spins carry is left out, and so is their scattering of phonons. That scattering would lower the lattice's part, above all where the spins are disordered. In our test at 300 K, MnF₂, MnO and MnTe, and NiO and Fe₂O₃ with a U, came out at 0.7 to 1.4 times their measured conductivities, but Cr₂O₃ at 3.4 times.", "The conductivity would be 11% higher without four-phonon scattering, and unchanged in the relaxation-time approximation.", "Our own correction for the longest sound waves, which phono3py's mesh samples poorly, gives 8% of the conductivity.", "The grains' walls are taken to scatter every phonon. The conductivity in grains includes 0.40 W/(m K) of tunnelling, which was calculated again with the walls' scattering added to the modes' widths. The values by axis within one grain include tunnelling.", "Tunnelling isn't calculated again for the mean values without four-phonon scattering and with one isotope of each element, but is held at 0.40 W/(m K).", "By the fitted force constants, the lowest optical mode at Γ is 62 cm⁻¹, moving the atoms mostly perpendicular to c, with 43% of its kinetic energy on Sm, 26% on Cl and 16% on Ca; and the lowest mode of the waves that double the cell, at Z, is 24 cm⁻¹, moving the atoms mostly perpendicular to c, with 64% of its kinetic energy on Sm, 15% on Cu and 14% on O. Under 40 cm⁻¹ the fit can be off by tens of cm⁻¹, and can hide a weak instability. A mode can be low because its atoms are heavy, so these shares needn't show which atom is held most loosely.", "At 300 K its phonons are strongly damped. Heat then also shifts their frequencies, which is left out, and can change the value by a third or more.", "A separate calculation of its harmonic spectrum, by frozen waves, found no imaginary mode at its own wavevectors.", "The remaining notes are on the crystal's structure and ground state.", "Without a U, the gap in r²SCAN of a compound with moments on an open d shell can be several times too narrow."]}, "run_times": {"this_property": ["Drawing of randomly displaced supercells: 2 s on 4 vCPUs (AMD EPYC).", "Our DFT code, r²SCAN single point, 42 runs (spin-polarised): from 35 s (112 atoms, 3 k-points) to 4.7 min (140 atoms, 20 k-points) on 16 vCPUs, summing to 61 min.", "Our DFT code, PBEsol+U single point, 2 runs (28 atoms, 32 k-points, spin-polarised): 55 to 79 s each on 4 vCPUs (AMD EPYC).", "Our DFT code, PBEsol+U single point, 2 runs (28 atoms, spin-polarised): 35 s (100 k-points) and 50 s (128 k-points) on 16 vCPUs (AMD EPYC).", "Our DFT code, PBEsol+U search for the lowest filling of the orbitals (28 atoms, 8 k-points, spin-polarised, light settings): 38 s on 4 vCPUs (AMD EPYC).", "Our DFT code, PBEsol+U relaxation (28 atoms, 64 k-points, spin-polarised, 11 steps): 4.0 min on 16 vCPUs (AMD EPYC).", "Our DFT code, PBEsol+U single point with band energies, 3 runs (28 atoms, 100 k-points, spin-polarised): from 38 s (bands at 14 k-points) to 66 s (bands at 96 k-points) on 16 vCPUs (AMD EPYC), summing to 2.4 min.", "Our DFT code, PBEsol+U DFPT permittivity and Born charges with their ground state (28 atoms, 64 k-points, 384-point k-mesh for the field's response in a reduced basis, spin-polarised): 21 min on 32 vCPUs (Intel Xeon).", "phono3py and FourPhonon, phonon Boltzmann transport with three-phonon scattering and randomly sampled four-phonon processes, after a fit of force constants to given forces (14 atoms, 507 three-phonon q-points): 3.0 min on 16 vCPUs (AMD EPYC).", "Together these used 31 vCPU-hours."]}}